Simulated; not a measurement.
{"material": "amorphous Zn₇₀Zr₂₂In₈ oxide", "nominal_atomic_percent": {"In": 3.54, "O": 55.75, "Zn": 30.97, "Zr": 9.73}, "how_its_cells_were_made": "The learned potential PET-MAD-S 1.6 cooled 6 melts of about 102 atoms (starting temperature 3300 to 4000 K) at 73 to 89 K/ps, with its pressure corrected to DFT's, to 45% of their starting temperature, and then to 300 K in a few ps. VASP, in r²SCAN+rVV10 without spin, then relaxed each glass's atoms and volume at 0 K. Springs kept the hot anions from pairing. So fast a quench leaves more disorder than a real glass has, and the composition may really crystallise or unmix.", "cell": "Number 1 of 6. One cell's values scatter about the glass's.", "atoms_in_the_cell": {"In": 4, "O": 58, "Zn": 32, "Zr": 10}, "structure": {"method": "A learned potential's quench, last relaxed in r²SCAN+rVV10 by our DFT code.", "cubic_cell_side_angstrom": 10.89, "positions_angstrom": {"In": [[3.0, 0.69, 1.46], [2.52, 8.1, 7.61], [5.4, 6.76, 1.72], [3.46, 8.53, 3.99]], "O": [[4.53, 1.25, 8.04], [4.94, 4.72, 1.94], [5.52, 1.15, 2.2], [9.27, 7.66, 3.98], [5.33, 9.47, 3.93], [8.69, 8.51, 9.09], [8.95, 3.14, 6.26], [6.17, 8.74, 9.14], [4.24, 1.27, 10.73], [1.2, 8.55, 0.16], [0.57, 4.3, 6.74], [7.4, 5.31, 4.74], [4.01, 3.75, 10.31], [6.76, 10.51, 6.91], [6.39, 1.79, 4.92], [4.03, 6.77, 0.14], [3.29, 1.65, 5.2], [10.64, 9.66, 3.07], [0.69, 10.29, 5.46], [9.21, 4.85, 0.93], [9.45, 1.58, 2.43], [0.58, 2.21, 4.92], [6.52, 2.83, 7.36], [1.63, 0.8, 10.63], [3.48, 9.18, 6.04], [3.11, 3.39, 7.57], [6.58, 7.64, 6.23], [3.54, 9.42, 8.98], [2.12, 4.58, 4.0], [8.69, 0.54, 4.68], [7.19, 3.22, 2.46], [1.5, 7.58, 3.5], [7.17, 0.38, 9.63], [5.87, 8.77, 0.83], [3.1, 9.65, 2.2], [4.74, 4.44, 5.38], [1.76, 0.93, 7.72], [2.6, 6.41, 8.83], [9.06, 8.39, 0.75], [4.52, 6.76, 3.71], [9.36, 3.2, 9.4], [6.63, 2.94, 10.61], [9.31, 0.5, 7.57], [1.22, 7.18, 6.18], [3.18, 2.75, 2.02], [1.17, 1.05, 2.47], [5.35, 5.91, 7.94], [9.6, 8.34, 6.51], [0.71, 9.07, 8.41], [8.4, 5.82, 7.32], [10.69, 5.8, 9.07], [1.41, 3.46, 9.88], [9.65, 10.82, 10.62], [10.15, 4.93, 3.64], [1.28, 5.46, 0.99], [7.39, 6.53, 2.16], [7.23, 5.99, 10.09], [7.63, 10.38, 1.98]], "Zn": [[8.76, 8.9, 2.61], [4.31, 5.42, 9.43], [5.62, 6.2, 5.3], [8.53, 6.64, 0.47], [2.51, 4.03, 0.7], [10.31, 3.76, 5.09], [6.02, 1.93, 9.16], [2.18, 2.55, 3.71], [9.73, 4.39, 7.89], [5.57, 10.09, 2.19], [1.56, 4.84, 8.44], [10.28, 7.35, 8.06], [9.02, 1.32, 9.4], [2.03, 6.84, 10.72], [1.24, 8.93, 2.01], [1.53, 2.54, 6.62], [1.88, 10.0, 9.8], [4.56, 8.45, 10.27], [7.36, 4.36, 6.44], [10.73, 4.48, 10.64], [7.97, 4.19, 10.34], [2.64, 0.05, 6.08], [5.29, 10.34, 8.32], [10.36, 8.98, 10.24], [8.33, 6.97, 5.53], [10.73, 0.94, 0.94], [8.42, 9.6, 7.5], [0.89, 5.69, 2.85], [4.0, 4.79, 3.59], [1.66, 5.47, 5.59], [5.94, 9.37, 5.64], [0.19, 10.69, 7.4]], "Zr": [[0.04, 8.39, 4.87], [7.44, 1.3, 3.08], [5.26, 2.91, 1.13], [6.92, 6.95, 8.35], [2.91, 2.05, 9.32], [7.81, 1.42, 6.33], [8.25, 4.89, 2.87], [7.58, 9.64, 10.69], [10.61, 0.67, 3.87], [4.67, 2.68, 6.29]]}}, "density": {"method": "The volume that VASP's r²SCAN+rVV10 gave after the learned potential's quench.", "known_error": "It was 4% from the measured density (root mean square) in 45 oxide glasses and dense films.", "g_per_cm3": 5.65}, "thermal_conductivity": {"method": "Calculated by the harmonic theory of Allen and Feldman, in r²SCAN+rVV10 without spin, by our plane-wave PAW DFT code. That relaxed the cell's atoms again at its volume, to 0.003 eV/Å, and found its force constants by perturbation theory, at 500 eV and Γ. They were interpolated to 4×4×4 wavevectors, with the long-ranged forces of the Born charges. A mode's diffusivity sums its couplings to the others by the heat flux, and we gave that sum's delta function a Gaussian's standard deviation of 0.93 meV, which is four spacings of the lower half of the modes. The modes have Bose–Einstein statistics, and the structure is frozen at every temperature. Anharmonicity, the long free paths of sound waves, any electrons' heat and a film's interfaces are left out.", "known_error": "It usually reads low, and it failed its check on films. For about 55 bulk oxide glasses at room temperature, it gave a median 0.8 of the measured value, and 0.65 to 1.1 for eight in ten. About a quarter of those were measured as diffusivities, which we multiplied by our own heat capacities. For 19 oxide and nitride films the median was 0.8 too, but that range was 0.5 to 1.6, and it predicted the changes between one laboratory's films no better than assuming none. In–Zn and In–Ga–Zn oxides read 0.45 to 0.75, and no oxide of Hf or Zr could be checked. Other temperatures are nearly unchecked, and the cold values can be much lower still, as Si₃N₄'s was at 100 K.", "at_300_k_w_per_m_k": 0.867, "along_x_y_and_z_at_300_k_w_per_m_k": [0.901, 0.857, 0.842], "by_temperature_w_per_m_k": {"100 K": 0.483, "150 K": 0.639, "200 K": 0.745, "250 K": 0.817, "300 K": 0.867, "400 K": 0.925, "500 K": 0.957, "600 K": 0.975}}, "dielectric_response": {"method": "Perturbation theory in r²SCAN+rVV10 by our DFT code, on a shifted 2×2×2 mesh, with the ions' part from the harmonic modes at Γ. One soft mode can dominate that part in a cell.", "known_error": "These weren't themselves checked against measurements. In 356 oxide cells both constants were a median 2% above those of a method in VASP, whose static constant erred by about 25% against measured oxides. That one was 1.6 to 1.8 times too high for five of nine films with much La or Zr, and only 0.4 to 0.6 of the four highest measured constants, those of Nb₂O₅, SrTa₂O₆, LaLuO₃ and a bismuth borate.", "electronic_dielectric_constant": 4.28, "static_dielectric_constant": 17.0, "mean_born_charges_e": {"In": 3.23, "O": -2.24, "Zn": 2.13, "Zr": 4.89}}, "run_times": ["r²SCAN+rVV10 relaxation, perturbation theory with a field and Allen–Feldman sums in our DFT code (104 atoms): 708 s on 16 vCPUs (AMD EPYC)."]}